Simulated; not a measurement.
{"material": "amorphous Lu₀.₆La₀.₄O₁.₅ on 4H-SiC", "family": "amorphous insulators on GaN and silicon carbide", "design": {"channel": "4H-SiC", "host": "Lu", "guest": "La", "share": 0.4, "nitrogen": 0}, "what": "one periodic stack of amorphous Lu₀.₆La₀.₄O₁.₅ and 4H-SiC(0001), with two interfaces", "formula": "La14Lu22C120H24O66Si120", "method": "Quenched from the melt with the learned potential PET-MAD, and partly relaxed in r²SCAN with the channel's inner planes held. The barriers use this stack's line-up, HSE06 edges for the channel, and dielectric-dependent PBE0 edges for the vibrating glass. The channel is two mirrored halves, whose backs are capped with hydrogen and face each other across a gap.", "check_against_measurements": {"summary": "Barriers for holes were compared with 18 photoemission values from three groups, mostly of simple oxides on GaN. A change of insulator within one group's values was 0.63 eV off, against 1.03 eV for predicting no change, but among the metal oxides alone it was hardly better than predicting no change. Barriers for electrons failed the same check (1.6 eV off, no better than no change), and oxynitrides, the interface's own dipole and the other properties are unchecked.", "properties": {"barrier for holes": {"bar": "missed, with an error in a change of 0.63 eV, where 0.5 was allowed and predicting no change gives 1.03", "least_change_taken_as_resolved": "0.65 eV"}}, "failed": {"barrier for electrons": "an error in a change of 1.63 eV, against a bar of 0.50 and 1.60 for predicting no change"}}, "known_limit": "Against 12 measured cases on GaN and SiC, ten of this method's conduction edges were within about 0.8 eV, as often high as low. MgO's was about 3 eV too low, and that of an oxide of Al and Ti 1.5 eV too high. So a change in the barrier for electrons between insulators was no better than predicting none.", "caveats": ["By our own rule, a cell is partly crystallised if its cations' strongest Bragg peak is over half a perfect crystal's. Glassy ones have 0.15 to 0.4 of it, and some lie between.", "The hybrid's gaps of these glasses can miss those of real films by about 2 eV either way. Silica's is 9.9 eV against a measured 8.9 (Afanas'ev and Stesmans, 2000), and MgO's barriers on GaN are 2.3 eV for holes and 0.1 for electrons, against a measured 1.2 and 2.8 (Supardan and colleagues, 2019)."], "caution": "Some of these results are doubtful; see the notes after them.", "quench_ps": 13.8, "partly_crystallised": false, "strongest_bragg_peak_of_the_cations": 0.442, "barriers_ev": {"electrons": -0.107, "holes": 2.277}, "r2scan_gap_at_one_k_point_ev": 1.752, "largest_force_left_ev_angstrom": 0.14, "structure_from_learned_potential": {"lattice_angstrom": [[9.228, 5.328, 0.0], [-9.228, 5.328, 0.0], [0.0, 0.0, 45.397]], "sites_fractional": [["Si", 0.996, 0.4975, 0.6049], ["Si", 0.1607, 0.8344, 0.6042], ["Si", 0.0, 0.0041, 0.6039], ["Si", 0.1663, 0.3347, 0.6032], ["Si", 0.3275, 0.6694, 0.6014], ["Si", 0.3306, 0.1667, 0.6008], ["Si", 0.4956, 0.5003, 0.6039], ["Si", 0.6582, 0.8297, 0.6054], ["Si", 0.4961, 0.0003, 0.6035], ["Si", 0.6623, 0.3354, 0.6057], ["Si", 0.8321, 0.6708, 0.6061], ["Si", 0.828, 0.1644, 0.6049], ["C", 0.1588, 0.6659, 0.5896], ["C", 0.3294, 0.9978, 0.5893], ["C", 0.1645, 0.1688, 0.5887], ["C", 0.3311, 0.502, 0.5895], ["C", 0.4973, 0.8347, 0.5894], ["C", 0.499, 0.3359, 0.5895], ["C", 0.6642, 0.6667, 0.591], ["C", 0.8279, 0.9979, 0.5912], ["C", 0.6642, 0.1692, 0.5907], ["C", 0.8307, 0.5014, 0.5918], ["C", 0.9959, 0.8349, 0.5902], ["C", 0.9963, 0.3315, 0.5907], ["Si", 0.1646, 0.6664, 0.5481], ["Si", 0.3325, 0.9989, 0.5479], ["Si", 0.1659, 0.167, 0.5477], ["Si", 0.3332, 0.5001, 0.548], ["Si", 0.5001, 0.8339, 0.5481], ["Si", 0.5006, 0.3343, 0.5481], ["Si", 0.6666, 0.6669, 0.5489], ["Si", 0.832, 0.9993, 0.5489], ["Si", 0.6665, 0.1675, 0.5487], ["Si", 0.8328, 0.5004, 0.5492], ["Si", 0.9989, 0.8332, 0.5486], ["Si", 0.9991, 0.3329, 0.5486], ["C", 0.1667, 0.5, 0.5344], ["C", 0.3333, 0.8333, 0.5344], ["C", 0.1667, 1.0, 0.5344], ["C", 0.3333, 0.3333, 0.5344], ["C", 0.5, 0.6667, 0.5344], ["C", 0.5, 0.1667, 0.5344], ["C", 0.6667, 0.5, 0.5344], ["C", 0.8333, 0.8333, 0.5344], ["C", 0.6667, 1.0, 0.5344], ["C", 0.8333, 0.3333, 0.5344], ["C", 0.0, 0.6667, 0.5344], ["C", 0.0, 0.1667, 0.5344], ["Si", 0.1667, 0.5, 0.4927], ["Si", 0.3333, 0.8333, 0.4927], ["Si", 0.1667, 1.0, 0.4927], ["Si", 0.3333, 0.3333, 0.4927], ["Si", 0.5, 0.6667, 0.4927], ["Si", 0.5, 0.1667, 0.4927], ["Si", 0.6667, 0.5, 0.4927], ["Si", 0.8333, 0.8333, 0.4927], ["Si", 0.6667, 1.0, 0.4927], ["Si", 0.8333, 0.3333, 0.4927], ["Si", 0.0, 0.6667, 0.4927], ["Si", 0.0, 0.1667, 0.4927], ["C", 0.1667, 0.6667, 0.4788], ["C", 0.3333, 0.0, 0.4788], ["C", 0.1667, 0.1667, 0.4788], ["C", 0.3333, 0.5, 0.4788], ["C", 0.5, 0.8333, 0.4788], ["C", 0.5, 0.3333, 0.4788], ["C", 0.6667, 0.6667, 0.4788], ["C", 0.8333, 0.0, 0.4788], ["C", 0.6667, 0.1667, 0.4788], ["C", 0.8333, 0.5, 0.4788], ["C", 0.0, 0.8333, 0.4788], ["C", 0.0, 0.3333, 0.4788], ["Si", 0.1667, 0.6667, 0.4373], ["Si", 0.3333, 0.0, 0.4373], ["Si", 0.1667, 0.1667, 0.4373], ["Si", 0.3333, 0.5, 0.4373], ["Si", 0.5, 0.8333, 0.4373], ["Si", 0.5, 0.3333, 0.4373], ["Si", 0.6667, 0.6667, 0.4373], ["Si", 0.8333, 0.0, 0.4373], ["Si", 0.6667, 0.1667, 0.4373], ["Si", 0.8333, 0.5, 0.4373], ["Si", 0.0, 0.8333, 0.4373], ["Si", 0.0, 0.3333, 0.4373], ["C", 1.0, 0.5, 0.4235], ["C", 0.1667, 0.8333, 0.4235], ["C", 0.0, 0.0, 0.4235], ["C", 0.1667, 0.3333, 0.4235], ["C", 0.3333, 0.6667, 0.4235], ["C", 0.3333, 0.1667, 0.4235], ["C", 0.5, 0.5, 0.4235], ["C", 0.6667, 0.8333, 0.4235], ["C", 0.5, 1.0, 0.4235], ["C", 0.6667, 0.3333, 0.4235], ["C", 0.8333, 0.6667, 0.4235], ["C", 0.8333, 0.1667, 0.4235], ["Si", 1.0, 0.5, 0.3818], ["Si", 0.1667, 0.8333, 0.3818], ["Si", 0.0, 0.0, 0.3818], ["Si", 0.1667, 0.3333, 0.3818], ["Si", 0.3333, 0.6667, 0.3818], ["Si", 0.3333, 0.1667, 0.3818], ["Si", 0.5, 0.5, 0.3818], ["Si", 0.6667, 0.8333, 0.3818], ["Si", 0.5, 1.0, 0.3818], ["Si", 0.6667, 0.3333, 0.3818], ["Si", 0.8333, 0.6667, 0.3818], ["Si", 0.8333, 0.1667, 0.3818], ["C", 0.1667, 0.6667, 0.3679], ["C", 0.3333, 0.0, 0.3679], ["C", 0.1667, 0.1667, 0.3679], ["C", 0.3333, 0.5, 0.3679], ["C", 0.5, 0.8333, 0.3679], ["C", 0.5, 0.3333, 0.3679], ["C", 0.6667, 0.6667, 0.3679], ["C", 0.8333, 0.0, 0.3679], ["C", 0.6667, 0.1667, 0.3679], ["C", 0.8333, 0.5, 0.3679], ["C", 0.0, 0.8333, 0.3679], ["C", 0.0, 0.3333, 0.3679], ["H", 0.1667, 0.6667, 0.3443], ["H", 0.3333, 0.0, 0.3443], ["H", 0.1667, 0.1667, 0.3443], ["H", 0.3333, 0.5, 0.3443], ["H", 0.5, 0.8333, 0.3443], ["H", 0.5, 0.3333, 0.3443], ["H", 0.6667, 0.6667, 0.3443], ["H", 0.8333, 0.0, 0.3443], ["H", 0.6667, 0.1667, 0.3443], ["H", 0.8333, 0.5, 0.3443], ["H", 0.0, 0.8333, 0.3443], ["H", 0.0, 0.3333, 0.3443], ["Si", 0.9976, 0.4947, 0.999], ["Si", 0.1687, 0.8368, 0.9987], ["Si", 0.0023, 0.0033, 0.0006], ["Si", 0.1678, 0.335, 0.0012], ["Si", 0.3359, 0.6697, 0.9993], ["Si", 0.3344, 0.1749, 0.0006], ["Si", 0.5044, 0.5007, 0.0012], ["Si", 0.6713, 0.8338, 0.9989], ["Si", 0.507, 0.0047, 0.9977], ["Si", 0.6688, 0.3354, 0.0007], ["Si", 0.8347, 0.6659, 0.9995], ["Si", 0.8388, 0.1662, 0.0016], ["C", 0.1663, 0.6668, 0.0121], ["C", 0.3375, 0.0038, 0.0119], ["C", 0.167, 0.1688, 0.0149], ["C", 0.3364, 0.503, 0.0136], ["C", 0.5033, 0.8364, 0.0123], ["C", 0.5031, 0.335, 0.0148], ["C", 0.67, 0.6682, 0.0138], ["C", 0.8343, 0.9983, 0.0145], ["C", 0.6699, 0.1679, 0.0133], ["C", 0.8359, 0.5009, 0.0138], ["C", 0.0018, 0.8343, 0.013], ["C", 0.0022, 0.3347, 0.0147], ["Si", 0.1663, 0.6666, 0.0548], ["Si", 0.3343, 0.0005, 0.0547], ["Si", 0.1665, 0.1669, 0.0559], ["Si", 0.3339, 0.5008, 0.0554], ["Si", 0.5007, 0.8342, 0.0548], ["Si", 0.5005, 0.3336, 0.0559], ["Si", 0.6675, 0.6672, 0.0554], ["Si", 0.8332, 0.9993, 0.0557], ["Si", 0.6666, 0.1664, 0.0553], ["Si", 0.834, 0.5003, 0.0554], ["Si", 0.0003, 0.8333, 0.0551], ["Si", 0.0003, 0.3339, 0.0559], ["C", 0.1667, 0.5, 0.0692], ["C", 0.3333, 0.8333, 0.0692], ["C", 0.1667, 1.0, 0.0692], ["C", 0.3333, 0.3333, 0.0692], ["C", 0.5, 0.6667, 0.0692], ["C", 0.5, 0.1667, 0.0692], ["C", 0.6667, 0.5, 0.0692], ["C", 0.8333, 0.8333, 0.0692], ["C", 0.6667, 1.0, 0.0692], ["C", 0.8333, 0.3333, 0.0692], ["C", 0.0, 0.6667, 0.0692], ["C", 0.0, 0.1667, 0.0692], ["Si", 0.1667, 0.5, 0.1109], ["Si", 0.3333, 0.8333, 0.1109], ["Si", 0.1667, 1.0, 0.1109], ["Si", 0.3333, 0.3333, 0.1109], ["Si", 0.5, 0.6667, 0.1109], ["Si", 0.5, 0.1667, 0.1109], ["Si", 0.6667, 0.5, 0.1109], ["Si", 0.8333, 0.8333, 0.1109], ["Si", 0.6667, 1.0, 0.1109], ["Si", 0.8333, 0.3333, 0.1109], ["Si", 0.0, 0.6667, 0.1109], ["Si", 0.0, 0.1667, 0.1109], ["C", 0.1667, 0.6667, 0.1248], ["C", 0.3333, 0.0, 0.1248], ["C", 0.1667, 0.1667, 0.1248], ["C", 0.3333, 0.5, 0.1248], ["C", 0.5, 0.8333, 0.1248], ["C", 0.5, 0.3333, 0.1248], ["C", 0.6667, 0.6667, 0.1248], ["C", 0.8333, 0.0, 0.1248], ["C", 0.6667, 0.1667, 0.1248], ["C", 0.8333, 0.5, 0.1248], ["C", 0.0, 0.8333, 0.1248], ["C", 0.0, 0.3333, 0.1248], ["Si", 0.1667, 0.6667, 0.1664], ["Si", 0.3333, 0.0, 0.1664], ["Si", 0.1667, 0.1667, 0.1664], ["Si", 0.3333, 0.5, 0.1664], ["Si", 0.5, 0.8333, 0.1664], ["Si", 0.5, 0.3333, 0.1664], ["Si", 0.6667, 0.6667, 0.1664], ["Si", 0.8333, 0.0, 0.1664], ["Si", 0.6667, 0.1667, 0.1664], ["Si", 0.8333, 0.5, 0.1664], ["Si", 0.0, 0.8333, 0.1664], ["Si", 0.0, 0.3333, 0.1664], ["C", 1.0, 0.5, 0.1801], ["C", 0.1667, 0.8333, 0.1801], ["C", 0.0, 0.0, 0.1801], ["C", 0.1667, 0.3333, 0.1801], ["C", 0.3333, 0.6667, 0.1801], ["C", 0.3333, 0.1667, 0.1801], ["C", 0.5, 0.5, 0.1801], ["C", 0.6667, 0.8333, 0.1801], ["C", 0.5, 1.0, 0.1801], ["C", 0.6667, 0.3333, 0.1801], ["C", 0.8333, 0.6667, 0.1801], ["C", 0.8333, 0.1667, 0.1801], ["Si", 1.0, 0.5, 0.2219], ["Si", 0.1667, 0.8333, 0.2219], ["Si", 0.0, 0.0, 0.2219], ["Si", 0.1667, 0.3333, 0.2219], ["Si", 0.3333, 0.6667, 0.2219], ["Si", 0.3333, 0.1667, 0.2219], ["Si", 0.5, 0.5, 0.2219], ["Si", 0.6667, 0.8333, 0.2219], ["Si", 0.5, 1.0, 0.2219], ["Si", 0.6667, 0.3333, 0.2219], ["Si", 0.8333, 0.6667, 0.2219], ["Si", 0.8333, 0.1667, 0.2219], ["C", 0.1667, 0.6667, 0.2357], ["C", 0.3333, 0.0, 0.2357], ["C", 0.1667, 0.1667, 0.2357], ["C", 0.3333, 0.5, 0.2357], ["C", 0.5, 0.8333, 0.2357], ["C", 0.5, 0.3333, 0.2357], ["C", 0.6667, 0.6667, 0.2357], ["C", 0.8333, 0.0, 0.2357], ["C", 0.6667, 0.1667, 0.2357], ["C", 0.8333, 0.5, 0.2357], ["C", 0.0, 0.8333, 0.2357], ["C", 0.0, 0.3333, 0.2357], ["H", 0.1667, 0.6667, 0.2593], ["H", 0.3333, 0.0, 0.2593], ["H", 0.1667, 0.1667, 0.2593], ["H", 0.3333, 0.5, 0.2593], ["H", 0.5, 0.8333, 0.2593], ["H", 0.5, 0.3333, 0.2593], ["H", 0.6667, 0.6667, 0.2593], ["H", 0.8333, 0.0, 0.2593], ["H", 0.6667, 0.1667, 0.2593], ["H", 0.8333, 0.5, 0.2593], ["H", 0.0, 0.8333, 0.2593], ["H", 0.0, 0.3333, 0.2593], ["O", 0.5759, 0.6326, 0.7002], ["Lu", 0.3345, 0.809, 0.8616], ["La", 0.8436, 0.6709, 0.8525], ["O", 0.6714, 0.3403, 0.9645], ["O", 0.5861, 0.2903, 0.7608], ["O", 0.6339, 0.818, 0.6415], ["Lu", 0.9369, 0.6631, 0.7458], ["O", 0.1952, 0.5055, 0.6906], ["O", 0.571, 0.9561, 0.8772], ["Lu", 0.6547, 0.4888, 0.9321], ["O", 0.936, 0.1645, 0.8365], ["O", 0.8314, 0.6758, 0.6426], ["O", 0.4945, 0.9114, 0.7585], ["O", 0.8106, 0.0423, 0.7731], ["Lu", 0.6499, 0.4346, 0.7997], ["O", 0.1699, 0.8422, 0.962], ["O", 0.9239, 0.2902, 0.7142], ["Lu", 0.4232, 0.6256, 0.6694], ["Lu", 0.7422, 0.3166, 0.7271], ["O", 0.4363, 0.8116, 0.6938], ["La", 0.4931, 0.4628, 0.7387], ["O", 0.6618, 0.2393, 0.8149], ["La", 0.5335, 0.8432, 0.9251], ["O", 0.8463, 0.0786, 0.9095], ["O", 0.2571, 0.0386, 0.6908], ["O", 0.6791, 0.8319, 0.9627], ["O", 0.0756, 0.7249, 0.7047], ["O", 0.641, 0.7029, 0.7642], ["La", 0.8928, 0.2563, 0.7971], ["Lu", 0.1252, 0.4769, 0.7383], ["O", 0.2952, 0.0446, 0.7768], ["O", 0.1085, 0.7768, 0.8502], ["O", 0.0158, 0.019, 0.6394], ["O", 0.3494, 0.6246, 0.8425], ["O", 0.46, 0.3363, 0.6919], ["O", 0.8304, 0.6581, 0.9632], ["O", 0.2998, 0.714, 0.9058], ["O", 0.3372, 0.6709, 0.9628], ["O", 0.489, 0.501, 0.6404], ["O", 0.5412, 0.5995, 0.9096], ["La", 0.8716, 0.8453, 0.9282], ["La", 0.2174, 0.1992, 0.7974], ["O", 0.3303, 0.197, 0.9653], ["Lu", 0.8366, 0.857, 0.7878], ["O", 0.1513, 0.728, 0.763], ["La", 0.7702, 0.2432, 0.9315], ["Lu", 0.0011, 0.3078, 0.6701], ["O", 0.7577, 0.515, 0.7147], ["O", 0.9174, 0.4468, 0.7592], ["Lu", 0.5033, 0.0764, 0.785], ["Lu", 0.6612, 0.5168, 0.6713], ["O", 0.9851, 0.4761, 0.9624], ["Lu", 0.2541, 0.2365, 0.6699], ["La", 0.3959, 0.4618, 0.8647], ["O", 0.5203, 0.0134, 0.9604], ["Lu", 0.1551, 0.6689, 0.6664], ["O", 0.0037, 0.0118, 0.9648], ["La", 0.0841, 0.6555, 0.9291], ["La", 0.3427, 0.0608, 0.9313], ["O", 0.3041, 0.2097, 0.8469], ["Lu", 0.1614, 0.8421, 0.8023], ["Lu", 0.6527, 0.9894, 0.6705], ["La", 0.3043, 0.9064, 0.7267], ["O", 0.3172, 0.6767, 0.637], ["O", 0.0624, 0.1558, 0.6927], ["O", 0.6029, 0.1293, 0.7003], ["O", 0.7623, 0.9523, 0.7058], ["O", 0.2267, 0.3601, 0.9046], ["O", 0.1203, 0.032, 0.9117], ["O", 0.962, 0.8903, 0.7454], ["Lu", 0.7821, 0.9853, 0.8602], ["O", 0.9991, 0.4883, 0.6417], ["O", 0.357, 0.5875, 0.7489], ["Lu", 0.5764, 0.8037, 0.7298], ["O", 0.6199, 0.4517, 0.8472], ["O", 0.5087, 0.4959, 0.9651], ["O", 0.8512, 0.648, 0.7958], ["O", 0.8952, 0.8778, 0.8757], ["Lu", 0.136, 0.9994, 0.8644], ["Lu", 0.0633, 0.1823, 0.9304], ["O", 0.8533, 0.167, 0.966], ["O", 0.4444, 0.4243, 0.7942], ["O", 0.4997, 0.0069, 0.6395], ["O", 0.5782, 0.2772, 0.9088], ["O", 0.3837, 0.9073, 0.8176], ["O", 0.6504, 0.3395, 0.6422], ["O", 0.1494, 0.8296, 0.6402], ["O", 0.8227, 0.1599, 0.6416], ["O", 0.0514, 0.9589, 0.8157], ["La", 0.5285, 0.1959, 0.8599], ["O", 0.1745, 0.338, 0.6395], ["Lu", 0.4745, 0.1519, 0.6684], ["Lu", 0.9408, 0.0954, 0.7326], ["Lu", 0.3453, 0.4997, 0.9394], ["O", 0.6969, 0.8084, 0.8269], ["O", 0.8589, 0.6109, 0.9059], ["O", 0.3334, 0.1661, 0.6362], ["La", 0.9986, 0.8889, 0.6789], ["La", 0.4601, 0.7035, 0.7966], ["O", 0.0974, 0.2891, 0.764], ["O", 0.3282, 0.0006, 0.8806], ["O", 0.1681, 0.3397, 0.9651]]}, "structure_after_r2scan": {"lattice_angstrom": [[9.228, 5.328, 0.0], [-9.228, 5.328, 0.0], [0.0, 0.0, 45.397]], "sites_fractional": [["Si", 0.9962, 0.4928, 0.6045], ["Si", 0.1634, 0.8317, 0.6039], ["Si", 0.9979, 0.0001, 0.6037], ["Si", 0.1673, 0.3326, 0.6017], ["Si", 0.3311, 0.6676, 0.6018], ["Si", 0.3301, 0.1635, 0.6025], ["Si", 0.4979, 0.4983, 0.6042], ["Si", 0.6611, 0.8285, 0.6046], ["Si", 0.5004, 0.9987, 0.6039], ["Si", 0.6641, 0.3332, 0.6053], ["Si", 0.8354, 0.6687, 0.6059], ["Si", 0.832, 0.1641, 0.604], ["C", 0.1614, 0.6632, 0.59], ["C", 0.3323, 0.9973, 0.5902], ["C", 0.1653, 0.1652, 0.589], ["C", 0.334, 0.5009, 0.5894], ["C", 0.4989, 0.833, 0.5893], ["C", 0.4982, 0.3323, 0.5903], ["C", 0.6662, 0.6645, 0.5912], ["C", 0.8287, 0.9965, 0.5905], ["C", 0.6666, 0.1678, 0.5907], ["C", 0.8323, 0.4993, 0.5916], ["C", 0.9986, 0.8332, 0.5902], ["C", 0.9981, 0.33, 0.5897], ["Si", 0.165, 0.6658, 0.5483], ["Si", 0.3331, 0.9992, 0.5484], ["Si", 0.1663, 0.1661, 0.5479], ["Si", 0.3341, 0.5002, 0.548], ["Si", 0.5002, 0.8337, 0.5481], ["Si", 0.5, 0.3335, 0.5485], ["Si", 0.6668, 0.6663, 0.5489], ["Si", 0.832, 0.999, 0.5486], ["Si", 0.6668, 0.1671, 0.5487], ["Si", 0.8332, 0.4999, 0.5491], ["Si", 0.9994, 0.833, 0.5486], ["Si", 0.9992, 0.3326, 0.5481], ["C", 0.1667, 0.5, 0.5344], ["C", 0.3333, 0.8333, 0.5344], ["C", 0.1667, 1.0, 0.5344], ["C", 0.3333, 0.3333, 0.5344], ["C", 0.5, 0.6667, 0.5344], ["C", 0.5, 0.1667, 0.5344], ["C", 0.6667, 0.5, 0.5344], ["C", 0.8333, 0.8333, 0.5344], ["C", 0.6667, 1.0, 0.5344], ["C", 0.8333, 0.3333, 0.5344], ["C", 0.0, 0.6667, 0.5344], ["C", 0.0, 0.1667, 0.5344], ["Si", 0.1667, 0.5, 0.4927], ["Si", 0.3333, 0.8333, 0.4927], ["Si", 0.1667, 1.0, 0.4927], ["Si", 0.3333, 0.3333, 0.4927], ["Si", 0.5, 0.6667, 0.4927], ["Si", 0.5, 0.1667, 0.4927], ["Si", 0.6667, 0.5, 0.4927], ["Si", 0.8333, 0.8333, 0.4927], ["Si", 0.6667, 1.0, 0.4927], ["Si", 0.8333, 0.3333, 0.4927], ["Si", 0.0, 0.6667, 0.4927], ["Si", 0.0, 0.1667, 0.4927], ["C", 0.1667, 0.6667, 0.4788], ["C", 0.3333, 0.0, 0.4788], ["C", 0.1667, 0.1667, 0.4788], ["C", 0.3333, 0.5, 0.4788], ["C", 0.5, 0.8333, 0.4788], ["C", 0.5, 0.3333, 0.4788], ["C", 0.6667, 0.6667, 0.4788], ["C", 0.8333, 0.0, 0.4788], ["C", 0.6667, 0.1667, 0.4788], ["C", 0.8333, 0.5, 0.4788], ["C", 0.0, 0.8333, 0.4788], ["C", 0.0, 0.3333, 0.4788], ["Si", 0.1667, 0.6667, 0.4373], ["Si", 0.3333, 0.0, 0.4373], ["Si", 0.1667, 0.1667, 0.4373], ["Si", 0.3333, 0.5, 0.4373], ["Si", 0.5, 0.8333, 0.4373], ["Si", 0.5, 0.3333, 0.4373], ["Si", 0.6667, 0.6667, 0.4373], ["Si", 0.8333, 0.0, 0.4373], ["Si", 0.6667, 0.1667, 0.4373], ["Si", 0.8333, 0.5, 0.4373], ["Si", 0.0, 0.8333, 0.4373], ["Si", 0.0, 0.3333, 0.4373], ["C", 1.0, 0.5, 0.4235], ["C", 0.1667, 0.8333, 0.4235], ["C", 0.0, 0.0, 0.4235], ["C", 0.1667, 0.3333, 0.4235], ["C", 0.3333, 0.6667, 0.4235], ["C", 0.3333, 0.1667, 0.4235], ["C", 0.5, 0.5, 0.4235], ["C", 0.6667, 0.8333, 0.4235], ["C", 0.5, 1.0, 0.4235], ["C", 0.6667, 0.3333, 0.4235], ["C", 0.8333, 0.6667, 0.4235], ["C", 0.8333, 0.1667, 0.4235], ["Si", 1.0, 0.5, 0.3818], ["Si", 0.1667, 0.8333, 0.3818], ["Si", 0.0, 0.0, 0.3818], ["Si", 0.1667, 0.3333, 0.3818], ["Si", 0.3333, 0.6667, 0.3818], ["Si", 0.3333, 0.1667, 0.3818], ["Si", 0.5, 0.5, 0.3818], ["Si", 0.6667, 0.8333, 0.3818], ["Si", 0.5, 1.0, 0.3818], ["Si", 0.6667, 0.3333, 0.3818], ["Si", 0.8333, 0.6667, 0.3818], ["Si", 0.8333, 0.1667, 0.3818], ["C", 0.1667, 0.6667, 0.3679], ["C", 0.3333, 0.0, 0.3679], ["C", 0.1667, 0.1667, 0.3679], ["C", 0.3333, 0.5, 0.3679], ["C", 0.5, 0.8333, 0.3679], ["C", 0.5, 0.3333, 0.3679], ["C", 0.6667, 0.6667, 0.3679], ["C", 0.8333, 0.0, 0.3679], ["C", 0.6667, 0.1667, 0.3679], ["C", 0.8333, 0.5, 0.3679], ["C", 0.0, 0.8333, 0.3679], ["C", 0.0, 0.3333, 0.3679], ["H", 0.1667, 0.6667, 0.3443], ["H", 0.3333, 0.0, 0.3443], ["H", 0.1667, 0.1667, 0.3443], ["H", 0.3333, 0.5, 0.3443], ["H", 0.5, 0.8333, 0.3443], ["H", 0.5, 0.3333, 0.3443], ["H", 0.6667, 0.6667, 0.3443], ["H", 0.8333, 0.0, 0.3443], ["H", 0.6667, 0.1667, 0.3443], ["H", 0.8333, 0.5, 0.3443], ["H", 0.0, 0.8333, 0.3443], ["H", 0.0, 0.3333, 0.3443], ["Si", 0.9987, 0.4972, 0.9995], ["Si", 0.1677, 0.8375, 0.9989], ["Si", 0.0016, 0.004, 0.0006], ["Si", 0.1683, 0.3374, 0.9991], ["Si", 0.3353, 0.6684, 0.9994], ["Si", 0.3307, 0.1739, 0.0005], ["Si", 0.5038, 0.4999, 0.0004], ["Si", 0.6712, 0.8321, 0.9992], ["Si", 0.5025, 0.0007, 0.9993], ["Si", 0.6674, 0.3318, 0.0007], ["Si", 0.8328, 0.6644, 0.9998], ["Si", 0.8331, 0.1641, 0.0008], ["C", 0.1667, 0.668, 0.0124], ["C", 0.335, 0.0037, 0.0124], ["C", 0.1654, 0.1704, 0.0145], ["C", 0.3359, 0.5019, 0.0132], ["C", 0.5028, 0.8341, 0.0128], ["C", 0.5017, 0.3337, 0.0142], ["C", 0.6684, 0.6665, 0.014], ["C", 0.8334, 0.9988, 0.0142], ["C", 0.6669, 0.1656, 0.014], ["C", 0.8343, 0.4994, 0.0137], ["C", 0.0003, 0.8341, 0.0129], ["C", 0.0005, 0.3333, 0.0135], ["Si", 0.1664, 0.6668, 0.0548], ["Si", 0.3337, 0.0007, 0.0549], ["Si", 0.1662, 0.1676, 0.0556], ["Si", 0.3337, 0.5002, 0.0551], ["Si", 0.5008, 0.8335, 0.0549], ["Si", 0.5003, 0.3333, 0.0556], ["Si", 0.6669, 0.6667, 0.0554], ["Si", 0.8331, 0.9994, 0.0555], ["Si", 0.6663, 0.1662, 0.0555], ["Si", 0.8335, 0.4999, 0.0554], ["Si", 0.9999, 0.8332, 0.055], ["Si", 0.0002, 0.3332, 0.0552], ["C", 0.1667, 0.5, 0.0692], ["C", 0.3333, 0.8333, 0.0692], ["C", 0.1667, 1.0, 0.0692], ["C", 0.3333, 0.3333, 0.0692], ["C", 0.5, 0.6667, 0.0692], ["C", 0.5, 0.1667, 0.0692], ["C", 0.6667, 0.5, 0.0692], ["C", 0.8333, 0.8333, 0.0692], ["C", 0.6667, 1.0, 0.0692], ["C", 0.8333, 0.3333, 0.0692], ["C", 0.0, 0.6667, 0.0692], ["C", 0.0, 0.1667, 0.0692], ["Si", 0.1667, 0.5, 0.1109], ["Si", 0.3333, 0.8333, 0.1109], ["Si", 0.1667, 1.0, 0.1109], ["Si", 0.3333, 0.3333, 0.1109], ["Si", 0.5, 0.6667, 0.1109], ["Si", 0.5, 0.1667, 0.1109], ["Si", 0.6667, 0.5, 0.1109], ["Si", 0.8333, 0.8333, 0.1109], ["Si", 0.6667, 1.0, 0.1109], ["Si", 0.8333, 0.3333, 0.1109], ["Si", 0.0, 0.6667, 0.1109], ["Si", 0.0, 0.1667, 0.1109], ["C", 0.1667, 0.6667, 0.1248], ["C", 0.3333, 0.0, 0.1248], ["C", 0.1667, 0.1667, 0.1248], ["C", 0.3333, 0.5, 0.1248], ["C", 0.5, 0.8333, 0.1248], ["C", 0.5, 0.3333, 0.1248], ["C", 0.6667, 0.6667, 0.1248], ["C", 0.8333, 0.0, 0.1248], ["C", 0.6667, 0.1667, 0.1248], ["C", 0.8333, 0.5, 0.1248], ["C", 0.0, 0.8333, 0.1248], ["C", 0.0, 0.3333, 0.1248], ["Si", 0.1667, 0.6667, 0.1664], ["Si", 0.3333, 0.0, 0.1664], ["Si", 0.1667, 0.1667, 0.1664], ["Si", 0.3333, 0.5, 0.1664], ["Si", 0.5, 0.8333, 0.1664], ["Si", 0.5, 0.3333, 0.1664], ["Si", 0.6667, 0.6667, 0.1664], ["Si", 0.8333, 0.0, 0.1664], ["Si", 0.6667, 0.1667, 0.1664], ["Si", 0.8333, 0.5, 0.1664], ["Si", 0.0, 0.8333, 0.1664], ["Si", 0.0, 0.3333, 0.1664], ["C", 1.0, 0.5, 0.1801], ["C", 0.1667, 0.8333, 0.1801], ["C", 0.0, 0.0, 0.1801], ["C", 0.1667, 0.3333, 0.1801], ["C", 0.3333, 0.6667, 0.1801], ["C", 0.3333, 0.1667, 0.1801], ["C", 0.5, 0.5, 0.1801], ["C", 0.6667, 0.8333, 0.1801], ["C", 0.5, 1.0, 0.1801], ["C", 0.6667, 0.3333, 0.1801], ["C", 0.8333, 0.6667, 0.1801], ["C", 0.8333, 0.1667, 0.1801], ["Si", 1.0, 0.5, 0.2219], ["Si", 0.1667, 0.8333, 0.2219], ["Si", 0.0, 0.0, 0.2219], ["Si", 0.1667, 0.3333, 0.2219], ["Si", 0.3333, 0.6667, 0.2219], ["Si", 0.3333, 0.1667, 0.2219], ["Si", 0.5, 0.5, 0.2219], ["Si", 0.6667, 0.8333, 0.2219], ["Si", 0.5, 1.0, 0.2219], ["Si", 0.6667, 0.3333, 0.2219], ["Si", 0.8333, 0.6667, 0.2219], ["Si", 0.8333, 0.1667, 0.2219], ["C", 0.1667, 0.6667, 0.2357], ["C", 0.3333, 0.0, 0.2357], ["C", 0.1667, 0.1667, 0.2357], ["C", 0.3333, 0.5, 0.2357], ["C", 0.5, 0.8333, 0.2357], ["C", 0.5, 0.3333, 0.2357], ["C", 0.6667, 0.6667, 0.2357], ["C", 0.8333, 0.0, 0.2357], ["C", 0.6667, 0.1667, 0.2357], ["C", 0.8333, 0.5, 0.2357], ["C", 0.0, 0.8333, 0.2357], ["C", 0.0, 0.3333, 0.2357], ["H", 0.1667, 0.6667, 0.2593], ["H", 0.3333, 0.0, 0.2593], ["H", 0.1667, 0.1667, 0.2593], ["H", 0.3333, 0.5, 0.2593], ["H", 0.5, 0.8333, 0.2593], ["H", 0.5, 0.3333, 0.2593], ["H", 0.6667, 0.6667, 0.2593], ["H", 0.8333, 0.0, 0.2593], ["H", 0.6667, 0.1667, 0.2593], ["H", 0.8333, 0.5, 0.2593], ["H", 0.0, 0.8333, 0.2593], ["H", 0.0, 0.3333, 0.2593], ["O", 0.6049, 0.6334, 0.7004], ["Lu", 0.3679, 0.7842, 0.8622], ["La", 0.8803, 0.6381, 0.8565], ["O", 0.6701, 0.3292, 0.9643], ["O", 0.6129, 0.2712, 0.7612], ["O", 0.6402, 0.8172, 0.6409], ["Lu", 0.9646, 0.6561, 0.7452], ["O", 0.2243, 0.5044, 0.6895], ["O", 0.6048, 0.9531, 0.8751], ["Lu", 0.6694, 0.4861, 0.9331], ["O", 0.9668, 0.1472, 0.8359], ["O", 0.8396, 0.6724, 0.6422], ["O", 0.532, 0.8971, 0.76], ["O", 0.8411, 0.0243, 0.7699], ["Lu", 0.6868, 0.4191, 0.7997], ["O", 0.1714, 0.8464, 0.9622], ["O", 0.9572, 0.2857, 0.7154], ["Lu", 0.4597, 0.6519, 0.6697], ["Lu", 0.7697, 0.31, 0.7274], ["O", 0.4912, 0.827, 0.697], ["La", 0.5204, 0.4585, 0.7395], ["O", 0.694, 0.2209, 0.8154], ["La", 0.5794, 0.8894, 0.9269], ["O", 0.875, 0.0593, 0.9094], ["O", 0.291, 0.0138, 0.6938], ["O", 0.683, 0.8276, 0.9628], ["O", 0.0987, 0.7083, 0.7057], ["O", 0.6774, 0.6905, 0.7639], ["La", 0.9226, 0.2371, 0.7961], ["Lu", 0.1533, 0.4733, 0.739], ["O", 0.3224, 0.0204, 0.7769], ["O", 0.1415, 0.7505, 0.8515], ["O", 0.0004, 0.0075, 0.6391], ["O", 0.3749, 0.6023, 0.8411], ["O", 0.4881, 0.3345, 0.693], ["O", 0.8268, 0.6548, 0.9635], ["O", 0.3487, 0.6912, 0.9066], ["O", 0.3358, 0.6701, 0.963], ["O", 0.492, 0.4956, 0.6416], ["O", 0.5721, 0.5817, 0.9064], ["La", 0.8976, 0.8438, 0.9289], ["La", 0.2521, 0.1801, 0.7973], ["O", 0.3182, 0.1929, 0.965], ["Lu", 0.8699, 0.845, 0.7894], ["O", 0.1774, 0.7021, 0.7635], ["La", 0.8242, 0.2939, 0.9307], ["Lu", 0.0153, 0.2975, 0.6699], ["O", 0.7855, 0.5084, 0.7148], ["O", 0.9386, 0.4321, 0.7611], ["Lu", 0.5334, 0.0598, 0.7853], ["Lu", 0.6861, 0.5158, 0.6719], ["O", 0.9933, 0.4874, 0.9628], ["Lu", 0.3043, 0.2974, 0.6677], ["La", 0.4339, 0.4454, 0.8633], ["O", 0.5054, 0.9993, 0.9624], ["Lu", 0.1561, 0.6523, 0.6648], ["O", 0.0062, 0.0146, 0.9647], ["La", 0.1388, 0.6706, 0.9309], ["La", 0.3758, 0.081, 0.9326], ["O", 0.3379, 0.1821, 0.8476], ["Lu", 0.1884, 0.8192, 0.8029], ["Lu", 0.6809, 0.9967, 0.6699], ["La", 0.3337, 0.8834, 0.7273], ["O", 0.3276, 0.6729, 0.6377], ["O", 0.1166, 0.1714, 0.692], ["O", 0.6387, 0.139, 0.6976], ["O", 0.8121, 0.9655, 0.7026], ["O", 0.2649, 0.3515, 0.9035], ["O", 0.1447, 0.022, 0.9113], ["O", 0.9946, 0.8822, 0.7459], ["Lu", 0.8139, 0.9706, 0.8603], ["O", 0.9987, 0.4768, 0.6414], ["O", 0.3805, 0.5685, 0.7502], ["Lu", 0.6423, 0.8188, 0.7302], ["O", 0.6568, 0.4317, 0.8471], ["O", 0.5129, 0.4971, 0.9642], ["O", 0.8859, 0.6384, 0.7977], ["O", 0.9208, 0.8514, 0.8752], ["Lu", 0.1672, 0.9758, 0.8655], ["Lu", 0.0994, 0.1802, 0.9297], ["O", 0.828, 0.1578, 0.9648], ["O", 0.4772, 0.4043, 0.7954], ["O", 0.5118, 0.0037, 0.64], ["O", 0.6073, 0.2678, 0.9078], ["O", 0.4128, 0.8961, 0.8194], ["O", 0.6538, 0.3369, 0.6417], ["O", 0.1566, 0.8235, 0.6402], ["O", 0.837, 0.1643, 0.6407], ["O", 0.0859, 0.9428, 0.8166], ["La", 0.5559, 0.165, 0.8601], ["O", 0.1754, 0.3367, 0.6376], ["Lu", 0.4855, 0.1467, 0.6695], ["Lu", 0.9884, 0.0965, 0.7321], ["Lu", 0.3704, 0.5203, 0.9346], ["O", 0.7195, 0.8098, 0.825], ["O", 0.8898, 0.5712, 0.9084], ["O", 0.3281, 0.1609, 0.6388], ["La", 0.049, 0.9115, 0.6771], ["La", 0.4911, 0.6935, 0.7958], ["O", 0.13, 0.2778, 0.7645], ["O", 0.3512, 0.9675, 0.8856], ["O", 0.175, 0.3515, 0.9626]]}, "definitions": "The barrier for holes is the channel's valence edge less the insulator's, and that for electrons is the insulator's conduction edge less the channel's. By our own rule, the glass's valence edge passes over one filled level for every 20 anions, which in oxides usually puts it 0.2 to 0.7 eV under the highest, and with nitrogen can put it further. Its conduction edge passes over up to as many empty levels that are spread over fewer than ten atoms.", "notes_on_the_results": {"caveats": ["Half or more of this design's stacks partly crystallised, so its mean barriers aren't those of a wholly amorphous insulator."]}, "run_times": ["r²SCAN and HSE06 on the channel's crystal (8 atoms): 8 s on 16 vCPUs (Intel Xeon).", "melt, quench and vibrations of the glass with PET-MAD, 6 runs (95 atoms): 1,425 to 1,650 s each on 4 vCPUs (AMD EPYC).", "r²SCAN relaxation of the glass in the DFT code, 6 runs (95 atoms): 229 to 767 s each on 16 vCPUs (AMD EPYC, Intel Xeon).", "levels of the glass in the DFT code, once with HSE06 and twice with dielectric-dependent PBE0, 6 runs (95 atoms): 422 to 898 s each on 16 vCPUs (AMD EPYC).", "melt and quench of the insulator on the channel with PET-MAD, 10 runs (270 atoms): 1,257 to 2,794 s each on 16 vCPUs (AMD EPYC).", "r²SCAN relaxation of the stack in the DFT code, 10 runs (366 atoms): 261 to 1,275 s each on 16 vCPUs (AMD EPYC, Intel Xeon)."]}